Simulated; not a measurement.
{"formula": "NiRh3", "space_group": "I4/mmm", "property": "electric field gradients and quadrupole couplings", "method": {"name": "r²SCAN", "program": "our DFT code", "known_error": "In our tests on 74 crystals, none a known magnet or with a U, 83 quadrupole couplings lay typically 10% from the measured ones, but small ones can be far off, and in four salts with nearly degenerate d orbitals Fe's Mössbauer splittings were mostly 1.6 to 3 times too large."}, "notes": ["The gradients are for atoms at rest. Vzz is the tensor's principal value of largest size. A coupling is the size of eQVzz/h, for the isotope's tabulated quadrupole moment Q (Stone, IAEA, INDC(NDS)-0833, 2021). A site's number counts its element's sites in the structure's order.", "The gradient at Ni is less sure than the known error says. In our repeats of gradients over 0.3 × 10²¹ V/m² that passed our other checks, our DFT code's and VASP's sizes differed by over a quarter at 17 of 48 sites of Ni and 12 of 44 of Ir, against 4% of all others.", "The gradients are those of the magnetic state, whose order, uneven filling of the orbitals or slight distortion can give a site a gradient or an asymmetry that the structure's symmetry forbids. Where it makes a site's atoms differ, the largest is given. An NQR line leaves out the hyperfine field of that order, which would split it.", "The remaining notes are on the crystal's structure and ground state.", "r²SCAN can give a metal moments that are too large, or that the real one lacks, and can choose the wrong order."], "caution": "Some of these results are doubtful; see the notes after them.", "structure": {"cell": {"a": 3.737, "c": 7.485}, "sites": [["Ni", "2a", 0, 0, 0], ["Rh", "2b", 0, 0, 0.5], ["Rh", "4d", 0, 0.5, 0.25]], "relaxed_in": "r²SCAN", "starting_structure": "a calculated one from the Open Quantum Materials Database"}, "values": {"sites": {"Ni": {"Vzz_1e21_V_per_m2": -1.08, "asymmetry": 0.0, "Vzz_axis": "along c", "isotope": "61Ni", "quadrupole_coupling_size_MHz": 4.22, "highest_NQR_line_MHz": 2.11}, "Rh1": {"Vzz_1e21_V_per_m2": -0.43, "asymmetry": 0.0}, "Rh2": {"Vzz_1e21_V_per_m2": 0.43, "asymmetry": 0.0}}}, "ground_state": {"method": "r²SCAN", "program": "our DFT code", "energy_above_hull_meV_per_atom": 16, "magnetic_order": "ferromagnetic"}, "notes_on_the_results": {"notes": ["By Löwdin's projections, Ni's d orbitals hold 8.69 electrons, and dxy + dx²−y² − (dxz + dyz)/2 − dz² is −0.05, with z along the axis of Vzz. These counts move charge from anions to cations, so they compare only between sites with like neighbours, and to about 0.03 electron. A positive imbalance makes Vzz more positive, but uneven p orbitals, which aren't counted, often outweigh it.", "At Rh1 and Rh2, a coarser mesh of k-points may change the gradient by up to a quarter, or by 0.04 × 10²¹ V/m² where it is small."]}, "run_times": {"this_property": ["Our DFT code, r²SCAN single point with electric field gradients, 2 runs (4 atoms, spin-polarised): 61 s (7,776 k-points) and 3.1 min (21,296 k-points) on 16 vCPUs (AMD EPYC).", "Our DFT code, r²SCAN single point (4 atoms, 3,888 k-points, spin-polarised): 64 s on 4 vCPUs (AMD EPYC).", "Together these used 70 vCPU-minutes."]}}